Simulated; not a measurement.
{"formula": "CaMg4", "space_group": "Immm", "property": "relaxed structure and formation energy", "method": {"name": "r²SCAN", "program": "dft", "known_error": "On alloys and other crystals with few anions or none in our tests, it missed measured formation enthalpies by 0.05 eV per atom and volumes by 1.5% on average. Its competing phases and elements may have used any of our builds. Put on one zero, their energies agreed within 0.13 meV per atom in nine of ten, but about one magnetic run in fifty ended in another state."}, "notes": ["A learned potential took the relaxation's first steps, and DFT finished it. No distortion of lower symmetry was looked for, except any that an order of spins or orbitals brings, so the crystal may be unstable against one.", "The hull is built from a list of measured and predicted phases of these elements, in the same method. Most of those were relaxed by a learned potential and then loosely by DFT, which in a few left the potential's cell as it was.", "The states at the Fermi level are averaged over about 0.1 eV.", "A label such as Mg1 counts that element's sites, in the structure's order.", "The formation energy is relative to fcc Ca and hcp Mg.", "Our list of phases has no other structure of this formula, so none was compared."], "values": {"formation_energy_eV_per_atom": -0.015, "energy_above_hull_meV_per_atom": 64, "cohesive_energy_eV_per_atom": 1.8, "band_gap_eV": 0.0, "states_at_fermi_level_per_eV_per_atom": 0.55, "unenhanced_sommerfeld_coefficient_mJ_per_K2_per_mol_of_atoms": 1.29, "density_g_per_cm3": 1.73, "volume_Å3_per_atom": 26.33, "magnetic_order": "none", "dimensions_of_bonding": 3, "is_polar": false, "nearest_neighbours_Å": {"Mg–Mg": 3.01, "Ca–Mg": 3.47}, "neighbours": {"Ca": "12 Mg (8 at 3.47 and 4 at 3.61 Å) and 2 Ca at 3.48 Å", "Mg1": "7 Mg at 3.01 to 3.48 Å and 4 Ca at 3.47 Å", "Mg2": "10 Mg at 3.07 to 3.48 Å and 2 Ca at 3.61 Å [anticuboctahedron]"}, "lowest_mixture_of_other_formulas": [{"formula": "CaMg2", "space_group": "P6_3/mmc", "share_of_atoms": 0.6, "formation_energy_eV_per_atom": -0.131, "structure_is_from": "the Materials Project"}, {"formula": "Mg", "share_of_atoms": 0.4}], "energy_above_that_mixture_meV_per_atom": 64}, "structure": {"cell": {"a": 3.485, "b": 5.179, "c": 14.591}, "sites": [["Ca", "2a", 0, 0, 0], ["Mg", "4i", 0, 0, 0.3967], ["Mg", "4j", 0.5, 0, 0.2167]], "relaxed_in": "r²SCAN", "before_relaxation": {"source": "a calculated one from the Alexandria database", "space_group": "Immm", "cell": {"a": 3.515, "b": 5.187, "c": 14.576}, "sites": [["Ca", "2a", 0, 0, 0], ["Mg", "4i", 0, 0, 0.3961], ["Mg", "4j", 0.5, 0, 0.2164]]}}, "notes_on_the_results": {"notes": ["The relaxed crystal is itself among the listed phases, one from Alexandria.", "No lower state came from starting with parallel or opposed spins."]}, "run_times": {"relaxation_and_ground_state": ["The learned potential PET-MAD, first guess at the structure, which DFT may not use (5 atoms): 12 s on 4 vCPUs (AMD EPYC).", "r²SCAN single point, 7 runs: from 4 s (5 atoms, 240 k-points, light settings) to 15 s (10 atoms, 120 k-points, spin-polarised, light settings) on 4 vCPUs (AMD EPYC), summing to 60 s.", "r²SCAN single point, 3 runs (10 atoms, spin-polarised, light settings): from 6 s (120 k-points) to 8 s (144 k-points) on 16 vCPUs (AMD EPYC), summing to 21 s.", "r²SCAN relaxation, 2 runs (5 atoms, 5 steps): 7 s (432 k-points) and 12 s (768 k-points) on 16 vCPUs (AMD EPYC).", "r²SCAN single point with band energies (5 atoms, 384 k-points, bands at 340 k-points): 6 s on 16 vCPUs (AMD EPYC).", "Together these used 17 vCPU-minutes."]}}